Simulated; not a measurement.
{"formula": "Sr3(PO4)2", "space_group": "P2_1/c", "property": "electric field gradients and quadrupole couplings", "method": {"name": "r²SCAN", "program": "dft", "known_error": "In our tests on 74 crystals, 83 quadrupole couplings of various elements lay typically 10% from the measured ones, and within 25% four times in five, though small ones can be far off."}, "notes": ["The gradients are for atoms at rest. Vzz is the tensor's principal value of largest size. A coupling is the size of eQVzz/h, for the isotope's tabulated quadrupole moment Q (Stone, IAEA, INDC(NDS)-0833, 2021). A site's number counts its element's sites in the structure's order.", "The remaining notes are on the crystal's structure and ground state.", "The gap in r²SCAN is typically 20 to 30% too narrow, by our tests."], "values": {"sites": {"Sr1": {"Vzz_1e21_V_per_m2": 6.01, "asymmetry": 0.39, "isotope": "87Sr", "quadrupole_coupling_size_MHz": 44.3, "highest_NQR_line_MHz": 7.3}, "Sr2": {"Vzz_1e21_V_per_m2": 6.78, "asymmetry": 0.69, "isotope": "87Sr", "quadrupole_coupling_size_MHz": 50.0, "highest_NQR_line_MHz": 8.01}, "P": {"Vzz_1e21_V_per_m2": -0.73, "asymmetry": 0.79}, "O1": {"Vzz_1e21_V_per_m2": 7.75, "asymmetry": 0.35, "Vzz_axis": "towards a neighbouring P", "isotope": "17O", "quadrupole_coupling_size_MHz": 4.8, "highest_NQR_line_MHz": 1.41}, "O2": {"Vzz_1e21_V_per_m2": 7.95, "asymmetry": 0.15, "Vzz_axis": "towards a neighbouring P", "isotope": "17O", "quadrupole_coupling_size_MHz": 4.92, "highest_NQR_line_MHz": 1.47}, "O3": {"Vzz_1e21_V_per_m2": 8.02, "asymmetry": 0.12, "Vzz_axis": "towards a neighbouring P", "isotope": "17O", "quadrupole_coupling_size_MHz": 4.96, "highest_NQR_line_MHz": 1.48}, "O4": {"Vzz_1e21_V_per_m2": 8.3, "asymmetry": 0.13, "Vzz_axis": "towards a neighbouring P", "isotope": "17O", "quadrupole_coupling_size_MHz": 5.14, "highest_NQR_line_MHz": 1.54}}}, "structure": {"cell": {"a": 5.44, "b": 9.533, "c": 10.028, "beta": 118.65}, "sites": [["Sr", "2a", 0, 0, 0], ["Sr", "4e", 0.0571, 0.1332, 0.6569], ["P", "4e", 0.3267, 0.6725, 0.2504], ["O", "4e", 0.1818, 0.6006, 0.3334], ["O", "4e", 0.2063, 0.678, 0.7025], ["O", "4e", 0.2596, 0.5838, 0.1084], ["O", "4e", 0.3559, 0.1818, 0.1443]], "relaxed_in": "r²SCAN", "starting_structure": "a guess, made by putting other elements into another crystal's structure, and relaxing or resizing it with learned potentials"}, "ground_state": {"method": "r²SCAN", "program": "dft", "energy_above_hull_meV_per_atom": 99, "magnetic_order": "none"}, "notes_on_the_results": {"notes": ["By Löwdin's projections, O2's p orbital along the axis of Vzz holds 1.56 electrons, and the two across it 1.77 each on average; O3's p orbital along the axis of Vzz holds 1.56 electrons, and the two across it 1.77 each on average; O4's p orbital along the axis of Vzz holds 1.55 electrons, and the two across it 1.77 each on average. These counts move charge from anions to cations, so they compare only between sites with like neighbours, and to about 0.03 electron. In our tests such counts followed large changes of a gradient, but not always those of about 10%.", "The remaining notes are on the crystal's structure and ground state.", "The crystal lies 99 meV per atom above another structure of this formula, a measured one (COD 1529463) in space group R-3m."]}, "run_times": {"this_property": ["r²SCAN single point with electric field gradients (26 atoms, 90 k-points): 12 s on 16 vCPUs (AMD EPYC).", "r²SCAN single point (26 atoms, 90 k-points): 18 s on 16 vCPUs (AMD EPYC).", "Together these used 8.0 vCPU-minutes."]}}